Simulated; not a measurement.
{"formula": "Na4HgPu3S8", "space_group": "R-3m", "property": "band gap", "method": {"name": "HSE06, without phonons or spin–orbit coupling", "program": "dft"}, "notes": ["HSE06 exaggerates a metal's splitting of the spins, and can make a half-metal of one that really has no such gap, or no moments.", "The calculation keeps the crystal's symmetry, so it could miss a gap that needs orbitals or charges to order, or atoms to pair.", "The remaining notes are on the crystal's structure and ground state.", "A partly filled 5f shell has several states in r²SCAN, and a calculation can end in one that is up to 0.1 eV per atom above the lowest, with another gap and another ranking of the magnetic orders.", "r²SCAN can give a metal moments that are too large, or that the real one lacks, and can choose the wrong order."], "caution": "Some of these results are doubtful; see the notes after them.", "structure": {"cell": {"a": 8.049, "c": 19.829}, "sites": [["Na", "3a", 0, 0, 0], ["Na", "9e", 0.5, 0, 0], ["Hg", "3b", 0, 0, 0.5], ["Pu", "9d", 0.5, 0, 0.5], ["S", "6c", 0, 0, 0.2442], ["S", "18h", 0.1646, 0.8354, 0.0901]], "relaxed_in": "r²SCAN", "starting_structure": "a calculated one from the Alexandria database"}, "values": {"band_gap_eV": 0.0, "gap_of_one_spin_eV": 2.0}, "ground_state": {"method": "r²SCAN", "program": "dft", "energy_above_hull_meV_per_atom": 29, "band_gap_eV": 0.0, "band_gap_with_spin_orbit_eV": 0.0, "magnetic_order": "ferromagnetic", "kind_of_order_is_decided_in_this_method": false}, "notes_on_the_results": {"notes": ["The bands touch, cross or nearly do, so any gap is under 0.05 eV.", "The band edges aren't followed once the gap has closed, so how far the bands overlap or have crossed is unknown.", "It is a half-metal in HSE06: the minority spin has a gap of 2.00 eV, with the Fermi level about 0.5 eV above the gap's lower edge.", "HSE06's state is the lower of two that were found with the d or f orbitals filled differently, by 3 meV per atom.", "In r²SCAN it is a half-metal too.", "The remaining notes are on the crystal's structure and ground state.", "The crystal's relaxation began in space group C2/m with 16 atoms in the primitive cell, and ended within 0.03 Å of the higher symmetry of space group R-3m.", "The ground state's moments on plutonium are the spins alone, without the orbital moments that spin–orbit coupling brings. The real moments on plutonium, and their order, may be quite different, or they may vanish.", "The magnetic order is undecided, since the lowest states are too close to rank with confidence.", "The ground state's Fermi level lies less than 0.1 eV below a gap of about 0.3 eV, with 1 hole between them for every 16 atoms. r²SCAN puts the filled 5f levels of plutonium too high and the empty ones too low, which can close a gap, and then makes its magnetic order unreliable.", "Spin–orbit coupling takes the ground state's density of states at the Fermi level from 0.53 to 0.67 per eV per atom."], "on_the_method": {"known_error": "In our tests HSE06 and r²SCAN disagreed on which magnets are half-metals, as on Co₂MnSi and Co₂FeSi, and we have no test of one spin's gap against measurement."}}, "run_times": {"this_property": ["HSE06 single point with band energies (16 atoms, 48 k-points, bands at 3 k-points, spin-polarised): 67 min on 16 vCPUs (Intel Xeon).", "HSE06 single point with band energies (16 atoms, 48 k-points, bands at 3 k-points, spin-polarised): 10 min on 32 vCPUs (Intel Xeon).", "PBEsol+U single point, 3 runs (16 atoms, 2×2×2 k-mesh, spin-polarised): 18 s to 3.3 min each on 4 vCPUs (Intel Xeon), summing to 4.1 min.", "PBEsol+U search for the lowest filling of the orbitals (16 atoms, 2×2×2 k-mesh, spin-polarised, light settings): 5.0 min on 4 vCPUs (Intel Xeon).", "Together these used 24 vCPU-hours."]}}